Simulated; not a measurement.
{"material": "amorphous Ge₁₅As₁₀Te₄₆Se₂₉", "nominal_atomic_percent": {"As": 10.0, "Ge": 15.0, "Se": 29.0, "Te": 46.0}, "how_its_cells_were_made": "A learned potential (a NEP) cooled 6 melts of about 100 atoms (starting temperature 1200 K) at 0.7 K/ps, under 0.3 GPa, and another, PET-MAD, annealed them. VASP, in r²SCAN+rVV10 without spin, then relaxed each glass's atoms and volume at 0 K. The melts were cooled under a load, which was chosen to bring six trial glasses near their measured densities. So fast a quench leaves more disorder than a real glass has, and the composition may really crystallise or unmix.", "cell": "Number 4 of 6. One cell's values scatter about the glass's.", "atoms_in_the_cell": {"As": 10, "Ge": 15, "Se": 29, "Te": 46}, "structure": {"method": "A learned potential's quench, last relaxed in r²SCAN+rVV10 by our DFT code.", "cubic_cell_side_angstrom": 14.914, "positions_angstrom": {"As": [[4.88, 5.85, 6.54], [6.24, 12.92, 5.06], [7.81, 7.96, 5.67], [13.17, 8.57, 11.46], [10.81, 12.7, 13.45], [1.17, 10.59, 11.22], [12.2, 0.91, 8.82], [11.48, 0.85, 0.27], [4.51, 3.07, 1.97], [9.43, 14.47, 14.58]], "Ge": [[1.57, 4.1, 0.38], [2.19, 3.07, 11.82], [8.36, 10.06, 12.73], [14.7, 2.0, 3.34], [4.05, 8.99, 1.25], [0.02, 10.82, 9.05], [1.27, 10.02, 0.65], [7.23, 7.72, 0.43], [10.58, 3.45, 7.19], [4.2, 5.58, 10.1], [14.34, 13.39, 4.97], [7.32, 6.4, 11.97], [1.89, 1.3, 4.43], [14.22, 6.96, 0.39], [14.6, 0.87, 10.89]], "Se": [[2.95, 9.27, 14.05], [14.01, 9.34, 0.08], [10.59, 5.79, 6.78], [3.42, 11.18, 7.94], [11.06, 2.96, 9.47], [6.4, 9.43, 13.91], [8.17, 5.89, 14.14], [5.41, 7.8, 5.24], [4.63, 7.26, 8.5], [13.35, 14.91, 3.4], [1.1, 6.05, 14.04], [1.95, 4.93, 10.33], [12.73, 10.24, 9.73], [0.6, 8.23, 11.17], [10.01, 10.62, 14.36], [5.26, 6.97, 1.51], [3.33, 3.24, 13.9], [13.01, 13.14, 6.96], [12.17, 2.11, 5.96], [14.79, 2.77, 12.3], [14.32, 11.21, 3.96], [2.58, 4.44, 2.51], [9.16, 8.27, 1.68], [14.8, 13.14, 8.52], [14.54, 1.67, 8.68], [2.09, 8.89, 2.6], [1.62, 14.11, 5.55], [14.37, 6.4, 2.69], [12.42, 14.91, 11.12]], "Te": [[10.65, 1.59, 2.68], [8.29, 2.4, 6.54], [9.12, 1.13, 12.47], [5.57, 3.46, 9.36], [9.41, 14.89, 6.03], [11.85, 10.43, 4.01], [7.32, 0.27, 9.57], [7.8, 5.03, 3.46], [5.39, 11.2, 1.67], [6.49, 1.91, 13.24], [13.85, 7.87, 6.41], [7.93, 4.18, 10.68], [4.8, 6.67, 12.32], [8.21, 6.23, 7.64], [9.5, 13.84, 8.66], [13.7, 3.93, 4.93], [5.11, 12.68, 12.42], [3.46, 1.18, 10.5], [12.35, 6.35, 10.3], [2.51, 2.79, 6.54], [5.76, 14.5, 14.46], [5.2, 13.49, 8.62], [12.32, 12.87, 0.69], [3.67, 0.66, 2.63], [14.64, 2.28, 0.73], [1.53, 12.62, 0.99], [3.62, 10.28, 10.3], [11.83, 6.24, 14.67], [7.63, 12.2, 11.43], [9.13, 3.64, 1.45], [4.14, 11.66, 4.1], [14.14, 5.87, 8.3], [4.99, 14.89, 6.26], [7.03, 14.11, 2.85], [1.65, 14.1, 11.32], [1.17, 9.48, 7.11], [12.03, 5.17, 2.45], [9.41, 12.69, 2.98], [14.62, 13.31, 14.02], [10.81, 3.11, 13.58], [10.97, 9.52, 6.62], [8.6, 10.02, 3.5], [2.3, 5.48, 5.99], [8.83, 8.22, 10.9], [8.28, 10.28, 6.91], [5.81, 3.3, 4.22]]}}, "density": {"method": "The volume that VASP's r²SCAN+rVV10 gave after the learned potential's quench.", "known_error": "It was about 4% under the measured density in 32 chalcogenide glasses and films.", "g_per_cm3": 5.0}, "thermal_conductivity": {"method": "Calculated by the harmonic theory of Allen and Feldman, in r²SCAN+rVV10 without spin, by our plane-wave PAW DFT code. That relaxed the cell's atoms again at its volume, to 0.003 eV/Å, and found its force constants by perturbation theory, at 300 eV and Γ. They were interpolated to 4×4×4 wavevectors, with the long-ranged forces of the Born charges. A mode's diffusivity sums its couplings to the others by the heat flux, and we gave that sum's delta function a Gaussian's standard deviation of 0.31 meV, which is four spacings of the lower half of the modes. The modes have Bose–Einstein statistics, and the structure is frozen at every temperature. Anharmonicity, the long free paths of sound waves, any electrons' heat and a film's interfaces are left out.", "known_error": "It usually reads low, and it failed its check on changes. For about 35 chalcogenide glasses and films at room temperature, it gave a median of about 0.75 of the measured value, and 0.6 to 1.15 for eight in ten. Most bulk selenides read about 0.7, as did Ge₂Sb₂Te₅, the best-measured film, while one laboratory's films and two Te-rich glasses mostly read high. It followed the changes among bulk Ge–Ga–Se glasses, but among like tellurides it did worse than assuming none. Other temperatures are unchecked, and many such glasses soften or crystallise below 600 K.", "cautions": ["Some of these results are doubtful; see the notes after them."], "at_300_k_w_per_m_k": 0.125, "along_x_y_and_z_at_300_k_w_per_m_k": [0.136, 0.12, 0.118], "by_temperature_w_per_m_k": {"100 K": 0.117, "150 K": 0.121, "200 K": 0.123, "250 K": 0.124, "300 K": 0.125, "400 K": 0.125, "500 K": 0.125, "600 K": 0.125}, "notes_on_the_results": {"cautions": ["In this cell, some interpolated modes away from Γ are imaginary, and are left out."]}}, "dielectric_response": {"method": "Perturbation theory in r²SCAN+rVV10 by our DFT code, on one shifted k-point, with the ions' part from the harmonic modes at Γ. One soft mode can dominate that part in a cell.", "known_error": "These weren't checked against measurements, and defect levels in a quenched cell's gap can inflate them. In 99 chalcogenide cells the electronic constant was a median 6% above that of a method in VASP, and the static one 9%. In this cell, the program warned that the k-points may be too few for this response.", "electronic_dielectric_constant": 11.1, "static_dielectric_constant": 18.3, "mean_born_charges_e": {"As": 1.33, "Ge": 2.41, "Se": -1.44, "Te": -0.17}}, "run_times": ["r²SCAN+rVV10 relaxation, perturbation theory with a field and Allen–Feldman sums in our DFT code (100 atoms): 4,223 s on 16 vCPUs (Intel Xeon)."]}